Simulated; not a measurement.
{"formula": "Y2MgPtO6", "space_group": "P2_1/c", "property": "refractive index and optical absorption", "method": {"name": "r²SCAN by independent particles, moved to HSE06's gap, without excitons, local fields, phonons or spin–orbit coupling", "program": "dft", "known_error": "In our tests on 54 crystals with direct gaps over 1.2 eV, it missed the refractive index measured below the gap by 3% on average, while Abbe numbers were about a quarter too high, and absorption near the edge was often only half the measured."}, "notes": ["If p, d or f levels of Pt form a band edge, spin–orbit coupling mixes them, which can brighten a weak or forbidden transition, though not one that parity forbids, and can shrink the spread between polarisations.", "If this gap lies between the filled and the empty d levels of Pt, excitations within that shell can absorb light far below it.", "The onsets share the error of HSE06's gap. We have no test on such crystals, and in our tests on nine compounds of Pd, Pt or Ir without moments, none an oxide, fluoride or chloride, HSE06 missed the measured gap by 0.3 eV on average, either way.", "Coordinates of k are in the reciprocal axes of the conventional cell.", "The remaining notes are on the crystal's structure and ground state.", "In our tests on compounds of Rh, Ir, Pd, Pt or Au with oxygen or a halogen, the gap in r²SCAN was typically 30 to 50% narrower than HSE06's, which may itself be too wide."], "caution": "Some of these results are doubtful; see the notes after them.", "values": {"refractive_index_at_long_wavelengths": 2.12, "electronic_permittivity": 4.5, "refractive_index_at_589_nm": 2.17, "refractive_index_at_589_nm_by_polarisation": {"at 47° from c": 2.15, "at 12° from a": 2.17, "along b": 2.2}, "birefringence_at_long_wavelengths": 0.046, "birefringence_at_589_nm": 0.05, "abbe_number": 30, "onset_of_direct_absorption_at_1_per_μm_eV": 4.17, "onset_above_band_gap_eV": 0.21, "onset_of_direct_absorption_at_10_per_μm_eV": 4.54, "direct_absorption_at_589_nm_per_μm": 0, "efficiency_of_an_ideal_solar_cell_0.5_μm_thick_by_direct_absorption_percent": 0.0}, "structure": {"cell": {"a": 5.308, "b": 5.665, "c": 9.271, "beta": 124.46}, "sites": [["Y", "4e", 0.271, 0.0727, 0.7496], ["Mg", "2a", 0, 0, 0], ["Pt", "2d", 0.5, 0, 0.5], ["O", "4e", 0.1326, 0.0463, 0.2525], ["O", "4e", 0.2491, 0.6936, 0.0591], ["O", "4e", 0.3749, 0.1969, 0.06]], "relaxed_in": "r²SCAN", "starting_structure": "a guess, made by putting other elements into another crystal's structure, and relaxing or resizing it with learned potentials"}, "ground_state": {"method": "r²SCAN", "program": "dft", "energy_above_hull_meV_per_atom": 20, "magnetic_order": "none"}, "notes_on_the_results": {"notes": ["Every transition is moved up by 1.31 eV, which makes the least direct gap 3.96 eV, as in HSE06. That is also its band gap.", "The transition across r²SCAN's least direct gap, at the zone-boundary point k = (0.5, 0.5, −0.5), is forbidden or nearly so: its Kane energy 2|p|²/m is under 0.01 eV. The first transition at that point whose mean Kane energy is 1 eV or more lies 1.98 eV higher.", "Some polarisation reaches 1 per μm at 4.13 eV, and at 4.29 eV all of them do, a spread of 0.17 eV. The first polarisation lies along b and the last at 6° from a, 90° apart.", "Up to 11 eV, the mean ε₂, smoothed, has 5 peaks, of which the lowest in energy and the most prominent are 1.8 at 4.9 eV, 6.4 at 6.2 eV, 5.2 at 8.4 eV and 5.7 at 10.0 eV.", "Spin–orbit coupling, which is left out, narrows the least direct gap by 0.07 eV, and may move the onsets by as much."]}, "run_times": {"this_property": ["HSE06 single point with band energies (20 atoms, 54 k-points, bands at 6 k-points): 47 s on 16 vCPUs (AMD EPYC).", "r²SCAN single point with independent-particle optics, 2 runs (20 atoms, 72 k-points): 22 s (1 k-point for the optics, 60 empty bands) and 6.3 min (84 empty bands) on 4 vCPUs (AMD EPYC).", "Together these used 39 vCPU-minutes."]}}